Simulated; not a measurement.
{"formula": "Cu6As4S9", "space_group": "P1", "property": "point defect", "of": {"defect": "Se on As's site", "site": ["As", "1a", 0.8713, 0.2854, 0.3738]}, "method": {"name": "HSE06 supercell at one k-point, with the atoms held where r²SCAN left them after a search in PBEsol, and corrected for its size", "program": "VASP 6.6.1, with our DFT code for the band gap and the permittivities, and pydefect 0.10.1 for the correction"}, "notes": ["Only the nearest neighbours are listed, so longer bonds may be left out.", "The remaining notes are on the crystal's structure and ground state.", "r²SCAN puts Cu's and Ag's filled d levels too high, so such a compound's gap is typically 0.6 to 1.1 eV too narrow, and can close."], "caution": "Some of these results are doubtful; see the notes after them.", "structure": {"cell": {"a": 9.078, "b": 9.07, "c": 9.829, "alpha": 90.11, "beta": 107.75, "gamma": 109.44}, "sites": [["Cu", "1a", 0, 0, 0], ["Cu", "1a", 0.0441, 0.3502, 0.8063], ["Cu", "1a", 0.1327, 0.0503, 0.3971], ["Cu", "1a", 0.3369, 0.4508, 0.5994], ["Cu", "1a", 0.378, 0.7764, 0.4043], ["Cu", "1a", 0.4468, 0.143, 0.1904], ["Cu", "1a", 0.4979, 0.4978, 0.9969], ["Cu", "1a", 0.5759, 0.1692, 0.6014], ["Cu", "1a", 0.647, 0.5259, 0.3848], ["Cu", "1a", 0.6911, 0.9051, 0.1918], ["Cu", "1a", 0.8043, 0.5962, 0.8066], ["Cu", "1a", 0.8518, 0.9369, 0.6099], ["As", "1a", 0.091, 0.6983, 0.6134], ["As", "1a", 0.1764, 0.3894, 0.2177], ["As", "1a", 0.2558, 0.7536, 0.999], ["As", "1a", 0.2811, 0.0657, 0.7817], ["As", "1a", 0.5095, 0.8319, 0.7843], ["As", "1a", 0.756, 0.2549, 1.0007], ["As", "1a", 0.8713, 0.2854, 0.3738], ["As", "1a", 0.9286, 0.6106, 0.2052], ["S", "1a", 0.054, 0.1022, 0.8004], ["S", "1a", 0.0816, 0.4387, 0.5982], ["S", "1a", 0.1313, 0.7963, 0.3941], ["S", "1a", 0.2015, 0.1509, 0.2019], ["S", "1a", 0.2493, 0.4914, 1.0094], ["S", "1a", 0.3359, 0.1976, 0.6002], ["S", "1a", 0.4014, 0.5328, 0.3963], ["S", "1a", 0.4363, 0.8856, 0.2058], ["S", "1a", 0.4889, 0.2433, 0.9887], ["S", "1a", 0.549, 0.5988, 0.7955], ["S", "1a", 0.5932, 0.9258, 0.5995], ["S", "1a", 0.6343, 0.2735, 0.4048], ["S", "1a", 0.6999, 0.6543, 0.1972], ["S", "1a", 0.7409, 0.9893, 0.9866], ["S", "1a", 0.7831, 0.3352, 0.7942], ["S", "1a", 0.8367, 0.6815, 0.5946], ["S", "1a", 0.8799, 0.0429, 0.4027], ["S", "1a", 0.9964, 0.7473, 0.0107]], "relaxed_in": "r²SCAN", "starting_structure": "a measured one from the Crystallography Open Database"}, "values": {"host_band_gap_eV": 1.11, "stable_charges": [0, -1], "transition_levels": [{"charges": "0/-1", "above_valence_band_eV": null, "below_conduction_band_eV": null}]}, "ground_state": {"method": "r²SCAN", "program": "our DFT code", "energy_above_hull_meV_per_atom": 32, "magnetic_order": "none"}, "notes_on_the_results": {"notes": ["Charges from +1 to −1 were calculated, in a supercell of 76 atoms whose images lie 10.5 Å apart. There, at one mean-value k-point, away from Γ, VASP relaxed 13 defect structures with PBEsol, and then, with r²SCAN, the best at each charge that the defect held. A relaxation stops, often at its first step in the second functional, once it is predicted to gain under 4 meV more in the first or 8 meV in the second, and that gain is counted. One that runs out of steps may have up to 50 meV left. The size correction (after Kumagai and Oba) uses a static permittivity of 13.0 to 15.3 by axis, from our DFT code's perturbation theory with r²SCAN. That functional gives this crystal a direct gap of only 0.52 eV, so the permittivity is a rough one, from a coarse k-mesh that avoids the points of high symmetry. Of three sites it is on the one that is lowest at a charge of +1, by 0.11 and 0.21 eV in PBEsol. Its other charges were started only there, and on another site its levels may differ. Of the eight sites that As has, only three were calculated.", "VASP then ran HSE06 on three of the defect's structures and on the perfect cell, with the atoms held. Those are the states that were stable in r²SCAN or might become so, and the hybrid hasn't tested any other charge. The valence-band top is the perfect cell's highest level, moved by r²SCAN's step from its k-point to the true top, and the gap of 1.1 eV is HSE06's by our DFT code.", "A carrier that is widely spread in r²SCAN isn't shown to be localised in the hybrid. In so small a cell its exchange with itself and the size correction then make its level too deep, so that isn't settled. In our tests such acceptors came out 0.15 to 0.35 eV deeper than measured.", "As the Fermi level rises through the gap, the defect's charge goes from 0 to −1. (0/−1) isn't settled, and came out 0.38 eV above the valence-band top and 0.73 eV below the conduction-band bottom. No positive state was found to be stable in the gap (though the crossing (+1/0) lies only 0.07 eV inside the valence band).", "Counting from the valence-band top, the study from r²SCAN's energies, in the same gap, has (0/−1) at 0.10 eV.", "At a charge of 0, with one unpaired electron, it has 2 S at 2.23 Å, where As had 3 S at 2.23 to 2.47 Å (of which 1 S is now 3.11 Å away), and lies 0.3 Å off the site. At a charge of −1, it has 2 S at 2.22 to 2.26 Å, where As had 3 S at 2.23 to 2.47 Å (of which 1 S is now 2.96 Å away), and lies 0.4 Å off the site."], "on_the_method": {"known_error": "Twenty donors' levels were 0.13 eV from measured ones on average, but the eight deeper than 0.1 eV were 0.3 off and the worst 1.2."}}, "run_times": {"this_property": ["Our DFT code, r²SCAN single point (38 atoms, 18 k-points): 11 s on 16 vCPUs (AMD EPYC).", "Our DFT code, HSE06 single point with band energies (38 atoms, 12 k-points, bands at 3 k-points): 6.2 min on 32 vCPUs (AMD EPYC).", "Our DFT code, r²SCAN single point with band energies (38 atoms, 36 k-points, bands at 4 k-points): 49 s on 16 vCPUs (AMD EPYC).", "Our DFT code, r²SCAN DFPT permittivity and Born charges with their ground state (38 atoms, 12 k-points): 25 min on 16 vCPUs (AMD EPYC).", "Our DFT code, r²SCAN DFPT Γ-point phonons with their ground state (38 atoms, 12 k-points): 8.3 min on 16 vCPUs (AMD EPYC).", "pydefect, finite-size charge corrections, 14 runs: 2 to 3 s each on 4 vCPUs, summing to 29 s.", "Its runs, timed or not, include those on the perfect crystal, and the semilocal search for the defect's structures."]}}